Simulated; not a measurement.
{"formula": "HfSnS4", "space_group": "P2/m", "property": "refractive index and optical absorption", "method": {"name": "r²SCAN+rVV10 by independent particles, moved to HSE06's gap, without excitons, local fields, phonons or spin–orbit coupling", "program": "dft", "known_error": "In our tests on 54 crystals with direct gaps over 1.2 eV, it missed the refractive index measured below the gap by 3% on average, while Abbe numbers were about a quarter too high, and absorption near the edge was often only half the measured."}, "notes": ["Local fields would lower the index and the absorption most for light polarised perpendicular to its layers. In our tests on four layered semiconductors, that index less the one within the layers was 0.2 to 0.6 too high, so a large birefringence may be half the real one, and a small one many times too small or of the wrong sign."], "caution": "Some of these results are doubtful; see the notes after them.", "structure": {"cell": {"a": 6.377, "b": 3.636, "c": 5.933, "beta": 91.24}, "sites": [["Hf", "1a", 0, 0, 0], ["Sn", "1e", 0.5, 0.5, 0], ["S", "2m", 0.3311, 0, 0.7555], ["S", "2n", 0.1645, 0.5, 0.2454]], "relaxed_in": "r²SCAN+rVV10", "starting_structure": "a calculated one from the Alexandria database"}, "values": {"refractive_index_at_long_wavelengths": 2.76, "electronic_permittivity": 7.61, "refractive_index_at_589_nm": 3.24, "refractive_index_at_589_nm_by_polarisation": {"at 4° from c": 2.67, "along b": 3.31, "nearly perpendicular to the bc plane": 3.67}, "birefringence_at_long_wavelengths": 0.38, "birefringence_at_589_nm": 0.992, "abbe_number": null, "onset_of_direct_absorption_at_1_per_μm_eV": 1.87, "onset_above_band_gap_eV": 1.03, "onset_of_direct_absorption_at_10_per_μm_eV": 2.59, "direct_absorption_at_589_nm_per_μm": 5.1, "efficiency_of_an_ideal_solar_cell_0.5_μm_thick_by_direct_absorption_percent": 9.6}, "ground_state": {"method": "r²SCAN+rVV10", "program": "dft", "energy_above_hull_meV_per_atom": 60, "magnetic_order": "none"}, "notes_on_the_results": {"notes": ["Every transition is moved up by 0.53 eV, which makes the least direct gap 1.63 eV, as in HSE06. The band gap in HSE06 is 0.84 eV, and without phonons nothing is absorbed between the two.", "The transition across r²SCAN+rVV10's least direct gap, at Γ, is weak: its Kane energy 2|p|²/m is 0.56 eV, as a mean over polarisations. The first transition at that point whose mean Kane energy is 1 eV or more lies 0.31 eV higher.", "Some polarisation reaches 1 per μm at 1.67 eV, and at 2.12 eV all of them do, a spread of 0.45 eV. The first polarisation lies at 15° from c and the last along b, 90° apart.", "Up to 9 eV, the mean ε₂, smoothed, has peaks of 6.8 at 3.0 eV, 6.7 at 4.3 eV and 12 at 6.9 eV.", "Light of 589 nm lies above the direct gap, so the index there is the real part of a complex one, which we haven't tested and which can change fast with the wavelength. The mean index rises by 0.1681 from 656 to 486 nm, for an Abbe number of 13.3, which doesn't count, since the crystal absorbs at or near those wavelengths.", "Sunlight (AM1.5G) offers 52.5 mA/cm² above the band gap of 0.84 eV, of which a film 500 nm thick on a mirror, with no reflection at its front, absorbs 19.7 by direct transitions. With only the radiative loss of a perfect absorber with that gap, a film's efficiency would be 9.6%. With so indirect a gap a real film also absorbs with a phonon's help, as silicon does, and could be far more efficient.", "The onsets share the error of HSE06's gap. In our tests on 27 semiconductors to which it gave under 1 eV, HSE06 missed the measured gap by 0.2 eV on average.", "The remaining notes are on the crystal's structure and ground state.", "In r²SCAN+rVV10, a gap as narrow as this crystal's is often half the real one, or less."]}, "run_times": {"this_property": ["HSE06 single point with band energies (6 atoms, 120 k-points, bands at 7 k-points): 27 s on 16 vCPUs (AMD EPYC).", "r²SCAN+rVV10 single point with independent-particle optics, 2 runs (6 atoms, 224 k-points): 22 s (1 k-point for the optics, 15 empty bands) and 5.9 min (32 empty bands) on 4 vCPUs (AMD EPYC).", "Together these used 32 vCPU-minutes."]}}